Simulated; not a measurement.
{"formula": "K2W2O7", "space_group": "P2_1/c", "property": "electronic permittivity and Born charges", "method": {"name": "HSE06 perturbation theory, with the ions held, on the structure from r²SCAN", "program": "dft", "known_error": "In our tests of HSE06 on 19 crystals without moments, the electronic permittivity was typically 2% from the measured one, and at worst 35% too low."}, "notes": ["The indices and the reflectance, at normal incidence, hold well below the gap and above the vibrations, and the polarisability is by Clausius and Mossotti's relation. A single permittivity is a mean over directions, and the single index and the reflectance follow from the mean electronic permittivity. The principal indices are listed lowest first, and the birefringence is their spread.", "Tensors have x along a and y in the plane of a and b, and a Born tensor is that of the atom at its site's listed position, with a row for each direction of the field. An element's sites are numbered in the structure's order.", "The structure's stability wasn't tested in HSE06.", "The values leave out spin–orbit coupling.", "The remaining notes are on the crystal's structure and ground state.", "The measured crystal that matches it was made under high pressure, and may be only metastable at normal pressure.", "The gap in r²SCAN is typically 20 to 30% too narrow, by our tests."], "caution": "Some of these results are doubtful; see the notes after them.", "values": {"electronic_permittivity": 3.6, "refractive_index": 1.9, "principal_refractive_indices": [1.751, 1.957, 1.978], "birefringence": 0.227, "reflectance_below_the_gap": 0.096, "electronic_polarisability_Å3_per_formula_unit": 17.8, "electronic_permittivity_tensor": [[3.84, 0, -0.02], [0, 3.07, 0], [-0.02, 0, 3.91]], "born_charges_e": [{"site": "K", "mean": 1.28, "tensor": [[1.23, 0.01, -0.03], [0, 1.37, 0.14], [0, -0.12, 1.25]]}, {"site": "W", "mean": 6.74, "tensor": [[7.85, -0.19, -0.07], [-0.36, 4.53, -0.14], [0.02, -0.35, 7.84]]}, {"site": "O1", "mean": -2.87, "tensor": [[-1.44, 0.23, -0.27], [0.17, -1.59, 1.58], [-0.46, 2.43, -5.58]]}, {"site": "O2", "mean": -2.22, "tensor": [[-1.34, 0.09, 0.26], [0.07, -1.52, -0.28], [0.34, -0.66, -3.8]]}, {"site": "O3", "mean": -1.8, "tensor": [[-1.25, -0.22, -0.11], [-0.26, -2.84, -0.65], [-0.17, -0.76, -1.3]]}, {"site": "O4", "mean": -2.57, "tensor": [[-5.77, -0.17, 0.09], [-0.27, -0.74, 0.04], [0.05, -0.03, -1.2]]}]}, "structure": {"cell": {"a": 3.899, "b": 13.696, "c": 6.003, "beta": 90.39}, "sites": [["K", "4e", 0.4879, 0.1677, 0.1707], ["W", "4e", 0.0492, 0.5667, 0.7834], ["O", "2a", 0, 0, 0], ["O", "4e", -0.0039, 0.0819, 0.4116], ["O", "4e", -0.0048, 0.1879, 0.8116], ["O", "4e", 0.4898, 0.056, 0.7243]], "relaxed_in": "r²SCAN", "starting_structure": "a measured one from the Crystallography Open Database"}, "ground_state": {"method": "r²SCAN", "program": "dft", "energy_above_hull_meV_per_atom": 0, "magnetic_order": "none"}, "notes_on_the_results": {"notes": ["Those differ slightly, which adds to the error of any difference between the runs, and can by itself fail a check.", "The field's k-mesh was a little too coarse. So HSE06's response is corrected by two thirds of the change that r²SCAN shows from that mesh to a converged one, since HSE06's electronic permittivity changed by about that share in our tests. Uncorrected, the mean electronic permittivity is 3.55."]}, "run_times": {"this_property": ["HSE06 single point (22 atoms, 8 k-points): 13 s on 16 vCPUs (AMD EPYC).", "HSE06 DFPT permittivity and Born charges with their ground state (22 atoms, 8 k-points): 5.0 min on 16 vCPUs (Intel Xeon).", "r²SCAN DFPT permittivity and Born charges with their ground state (22 atoms, 8 k-points): 86 s on 16 vCPUs (Intel Xeon).", "r²SCAN DFPT permittivity and Born charges with their ground state (22 atoms, 30 k-points, further k-points of its own for the field's response): 32 s on 16 vCPUs (AMD EPYC).", "Together these used 1.9 vCPU-hours."]}}